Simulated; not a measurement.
{"formula": "Cs2SiH4F2", "space_group": "C2/m", "property": "effective masses", "method": {"name": "r²SCAN without spin–orbit coupling or phonons, as the bare bands' conductivity masses, averaged over each edge's carriers at 300 K", "program": "The DFT code and BoltzTraP2 26.3.1", "known_error": "In our tests against HSE06 with spin–orbit coupling, r²SCAN's mean masses were 8% off for the electrons of 12 semiconductors and 13% off for the holes of nine, which were mostly too light."}, "notes": ["A carrier's mass is the harmonic mean over directions.", "The distance to the next band is the least at one k-point, among the states within 0.1 eV of the edge.", "Coordinates of k are in the reciprocal axes of the conventional cell.", "The remaining notes are on the crystal's structure and ground state.", "The gap in r²SCAN is typically 20 to 30% too narrow, by our tests."], "structure": {"cell": {"a": 10.121, "b": 6.006, "c": 4.958, "beta": 92.89}, "sites": [["Cs", "4i", 0.3292, 0, 0.7232], ["Si", "2a", 0, 0, 0], ["H", "8j", 0.0595, 0.1863, 0.8172], ["F", "4i", 0.1498, 0, 0.2047]], "relaxed_in": "r²SCAN", "starting_structure": "a calculated one from the Alexandria database"}, "values": {"electron_mass_mₑ": 0.73, "electron_masses_by_direction_mₑ": {"at 13° from the normal to the ab plane": 0.64, "along b": 0.65, "at 13° from a": 0.98}, "electron_density_of_states_mass_mₑ": 1.1, "effective_density_of_conduction_states_at_300_K_per_cm3": 3.1e+19, "conduction_bottom_at": "near k = (0.49, 0, 0.06)", "distance_to_the_next_conduction_band_eV": 0.6, "hole_mass_mₑ": 1.9, "hole_masses_by_direction_mₑ": {"along b": 1.2, "at 13° from the normal to the ab plane": 1.6, "at 13° from a": 6.4}, "hole_density_of_states_mass_mₑ": 2.4, "effective_density_of_valence_states_at_300_K_per_cm3": 9.6e+19, "valence_top_at": "zone-boundary point k = (1, 0, 0)", "distance_to_the_next_valence_band_eV": 2.12}, "ground_state": {"method": "r²SCAN", "program": "dft", "energy_above_hull_meV_per_atom": 37, "magnetic_order": "none"}, "run_times": {"this_property": ["r²SCAN single point with band energies, 2 runs (9 atoms, 72 k-points): 7 s (bands at 1 k-point) and 13 s (bands at 105 k-points) on 4 vCPUs (Intel Xeon).", "r²SCAN single point with band energies, 4 runs (9 atoms, 72 k-points): from 3 s (bands at 260 k-points) to 11 s (bands at 320 k-points) on 16 vCPUs, summing to 30 s.", "BoltzTraP2, band interpolation and Boltzmann transport (9 atoms, 2 bands, 586 irreducible k-points): 5 s on 4 vCPUs (AMD EPYC).", "Together these used 9.7 vCPU-minutes."]}}